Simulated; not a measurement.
{"step": "Rh(acac)(CO)2* → Rh(acac)(CO)* + CO*", "abbreviations": {"acac": "acetylacetonate, C5H7O2"}, "face": "Rh(100)", "about": "Part of a network of reactions for the thermal atomic layer deposition of Rh on itself. The slab was cut from the crystal at rev-vdW-DF2's lattice (a = 3.811 Å), and is 7.6 Å thick, with its lowest 60% of atoms held. In rev-vdW-DF2 its surface energy is 14% above that of the lowest face that was tried, (111). In rev-vdW-DF2's tests of this slab with Cl, CO and an adatom, a finer k-mesh than the energies' moved an energy of adsorption by up to 0.01 eV (0.6%), a wider cell (where the site was the same) by 0.007 eV (0.4%), and more held layers by 0.02 eV (1.1%), where the percentages are of those energies' mean size.", "method": "Plane-wave PAW DFT in our DFT code. rev-vdW-DF2 made the structures and vibrations, from starts that learned potentials proposed, and r²SCAN+rVV10, optB88-vdW and RPBE are single points on those structures. optB88-vdW is close kin to rev-vdW-DF2, so their agreement shows little, and RPBE has no dispersion, so it binds large fragments too weakly. A star marks what is adsorbed. Each fragment is alone in its cell on a clean face, where a film that grows is crowded and rough. Energies are electronic, with no zero-point energy unless they say so. The slab is Rh125, with its lowest 75 atoms held, in a cell of 1.82 nm² by 25 Å, with a dipole correction. Its k-mesh is 2×2 shifted for structures and 3×3 shifted for energies, which are extrapolated from a Gaussian smearing of 0.2 eV. Each energy had a search for lower electronic states. rev-vdW-DF2's also tested for a magnet, and the other methods have spin only where it found one. Wavenumbers are with the slab held still, so by the reduced mass the stretch of a bond to one of its atoms is too low, by up to about half where that atom is much the lighter. Reactants and products are each at their lowest found, and apart, from runs that aren't among those timed here. For a metal complex that any cycle doses, a whole silane, H2, O2, O3 and N2O, that is only among the forms in which it lands from the gas. Free molecules and solids were relaxed in rev-vdW-DF2 too, in cells and meshes of their own, and each method has one cutoff for them and the slab. Atoms count as bonded within 1.22 times the sum of their covalent radii plus 0.1 Å, and hollows of different stacking aren't told apart.", "search": "The learned potential PET-MAD began 18 scans and 40 guesses with the bonds half made, and refined the lowest, which it also tried at 24 other places. Another learned potential climbed from 32 copies of the lowest tops. DFT tried 3 of the lowest paths, and a lower one may exist. Moves between sites and conformers are taken to be faster than the step. One calculator jumped between all these structures, which is the likely cause of any warning on its trajectory's energy.", "known_errors": ["Against 15 barriers of small molecules on Ru, Rh, Ir and NiAl, derived from measurements (three are those of functionals that match molecular beams, one of them RPBE), the mean absolute error was 0.41 eV (46% of the mean size) in rev-vdW-DF2, 0.50 (55%) in r²SCAN+rVV10, 0.35 (39%) in optB88-vdW and 0.16 (18%) in RPBE. On average rev-vdW-DF2 put the 7 from the gas 0.56 eV (77%) too low, the 5 splittings on the surface 0.29 eV (31%) too low and the 3 recombinations 0.28 eV (22%) too high. In rev-vdW-DF2, 29 differences between them of over 0.2 eV (0.87 on average) were 58% off, and 86% had the right sign. So rev-vdW-DF2 missed our pass mark (0.2 eV and 25%, with differences under 50% off and 85% right in sign). RPBE met it. Trends between faces are barely tested. No measured case had a halogen, a precursor or a large ligand, or was on Mo or a silicide.", "In all 26 whole reactions that were checked against tabulated enthalpies (of metal halides, carbonyls and RuO₄), all four methods put the way from the gaseous precursor to the film too far uphill, by a mean 1.6 to 1.9 eV a molecule (47% to 57% of the mean size). Their spread doesn't show this error, and how it's shared among the steps is unknown.", "A random 162 steps were searched again on PET-MAD alone, about three times as hard and from another seed. In rev-vdW-DF2 its top was over 0.1 eV lower (about 14% of a typical barrier) in 24, and that much higher in 11. Only 10 of the lower ones were converged saddles that lead to the products, and those were at most 0.5 eV lower.", "As a test of the program alone, VASP made r²SCAN+rVV10 single points on the same structures for 1099 steps of smaller fragments without spin. Its barriers differed from our DFT code's by a mean 0.004 eV (0.6% of their mean size), and by at most 0.03."], "outcome": "The top is a saddle that was converged on DFT's forces, with a negative curvature along its mode. DFT relaxations from its two sides gave the structures before and after it. Those could stop at 0.05 eV/Å, so either may be a shelf and no true minimum.", "top_above_the_reactants_eV": {"rev-vdW-DF2": 0.23, "r²SCAN+rVV10": 0.2, "optB88-vdW": 0.22, "RPBE": 0.2, "range": "0.03 eV, 14% of their mean size (0.03 eV without RPBE)"}, "top_above_the_free_molecule_eV": {"rev-vdW-DF2": -3.86, "r²SCAN+rVV10": -4.67, "optB88-vdW": -3.78, "RPBE": -1.12, "range": "3.55 eV, 106% of their mean size (0.89 eV without RPBE)", "signs": "agree"}, "reaction_energy_eV": {"rev-vdW-DF2": -0.08, "r²SCAN+rVV10": -0.06, "optB88-vdW": -0.08, "RPBE": -0.21, "range": "0.15 eV, 140% of their mean size (0.02 eV without RPBE)", "signs": "agree"}, "rates": {"about": "By transition-state theory, at kT/h over the highest in free energy of the top and the two sides, with no tunnelling, diffusion or count of equivalent paths. Where two fragments meet, a constant is per site, and is to be multiplied by both coverages. The adsorbate's atoms vibrate harmonically on a rigid slab, with imaginary modes and those under 50 cm⁻¹ raised to that, which understates the entropy of what is loosely bound.", "°C": [200, 300, 400], "forward": {"rev-vdW-DF2_zero_point_change_to_the_top_eV": -0.01, "rev-vdW-DF2_prefactor_over_the_top_at_300_°C_per_s": "6.7e+12", "log10_rate_constant_per_s": {"rev-vdW-DF2": [10.5, 10.9, 11.2], "r²SCAN+rVV10": [10.8, 11.1, 11.4], "optB88-vdW": [10.6, 11.0, 11.3], "RPBE": [10.8, 11.2, 11.4], "range": [0.3, 0.3, 0.2], "range_without_RPBE": [0.3, 0.2, 0.2]}}, "backward": {"rev-vdW-DF2_zero_point_change_to_the_top_eV": 0.01, "rev-vdW-DF2_prefactor_over_the_top_at_300_°C_per_s": "2.4e+12", "log10_rate_constant_per_s": {"rev-vdW-DF2": [9.0, 9.6, 10.0], "r²SCAN+rVV10": [9.5, 10.0, 10.4], "optB88-vdW": [9.1, 9.7, 10.1], "RPBE": [8.0, 8.7, 9.3], "range": [1.5, 1.3, 1.1], "range_without_RPBE": [0.5, 0.4, 0.4]}}, "from_the_gas": {"about": "Of an ideal gas that is trapped at every collision, and then either leaves or takes this step, on 15 sites a nm².", "collisions_per_site_and_s_at_10_Pa": [5000.0, 4600.0, 4200.0], "log10_chance_per_collision": {"rev-vdW-DF2": [0.0, 0.0, 0.0], "r²SCAN+rVV10": [0.0, 0.0, 0.0], "optB88-vdW": [0.0, 0.0, 0.0], "RPBE": [0.0, 0.0, 0.0], "range": [0.0, 0.0, 0.0], "range_without_RPBE": [0.0, 0.0, 0.0]}}}, "in_rev-vdW-DF2": {"apart": {"Rh(acac)(CO)2*": "Rh to 4 Rh; C to 1 Rh (×4); O to 1 Rh (×2); C to 2 Rh", "Rh(acac)(CO)*": "Rh to 4 Rh; C to 1 Rh (×3); O to 1 Rh (×2); C to 2 Rh", "CO*": "C to 2 Rh"}, "along_the_path": {"before": {"eV_against_the_top_on_the_structures_mesh": -0.23, "parting_Rh1–C18_Å": 2.03, "bonded": "Rh to 4 Rh; C to 1 Rh (×4); O to 1 Rh (×2); C to 2 Rh"}, "top": {"eV_against_the_top_on_the_structures_mesh": 0.0, "parting_Rh1–C18_Å": 2.75, "bonded": "Rh to 4 Rh; C to 1 Rh (×4); O to 1 Rh (×2); C to 2 Rh"}, "after": {"eV_against_the_top_on_the_structures_mesh": -0.25, "parting_Rh1–C18_Å": 3.28, "bonded": "Rh to 4 Rh; C to 1 Rh (×3); O to 1 Rh (×2); C to 2 Rh (×2)"}}, "at_the_top": {"bonds_to_the_slab_Å": {"Rh1–Rh(s)": [2.58, 2.66, 2.7, 2.71], "C6–Rh(s)": [2.17], "O7–Rh(s)": [2.07], "C8–Rh(s)": [2.4, 2.41], "C10–Rh(s)": [2.18], "O15–Rh(s)": [2.07], "C16–Rh(s)": [1.98], "C18–Rh(s)": [1.84]}, "own_bonds_Å": {"C2–C6": 1.51, "Rh1–O7": 2.25, "C6–O7": 1.36, "C6–C8": 1.46, "C8–C10": 1.46, "C10–C11": 1.51, "Rh1–O15": 2.16, "C10–O15": 1.36, "Rh1–C16": 1.97, "C16–O17": 1.18, "C18–O19": 1.16}, "bader_charge_e": -0.8, "bader_charges_e": {"Rh1": 0.48, "C2": 0.03, "C6": 0.52, "O7": -0.99, "C8": -0.11, "C10": 0.51, "C11": 0.03, "O15": -1.01, "C16": 0.82, "O17": -1.08, "C18": 0.9, "O19": -1.1}, "work_function_eV": {"clean": 5.37, "with_it": 5.08}, "d_band_centre_of_the_bonded_atoms_when_clean_eV": -1.69, "largest_move_of_a_slab_atom_Å": 0.25, "wavenumbers_cm-1": "76i 35 50 67 94 114 148 153 158 170 204 213 221 223 236 264 268 284 322 356 372 392 411 416 433 441 487 511 558 625 797 831 864 945 981 991 992 1072 1155 1202 1229 1341 1344 1379 1400 1403 1414 1417 1799 1930 2898 2904 2952 2955 3023 3026 3064", "structure_Å": "Rh1 0.00 0.00 1.87; C2 -3.72 -2.34 2.97; H3 -3.36 -2.25 4.01; H4 -3.44 -3.34 2.60; H5 -4.81 -2.24 2.95; C6 -3.04 -1.28 2.12; O7 -1.70 -1.46 2.03; C8 -3.64 0.05 2.08; H9 -4.65 0.08 2.50; C10 -2.96 1.33 2.12; C11 -3.55 2.44 2.97; H12 -3.20 2.32 4.01; H13 -4.65 2.42 2.96; H14 -3.20 3.42 2.61; O15 -1.60 1.44 2.02; C16 1.54 -1.20 2.11; O17 2.10 -1.60 3.07; C18 1.77 2.11 1.96; O19 1.89 2.48 3.06; Rh(s) 1.60 -1.32 0.14; Rh(s) 1.60 1.47 0.24; Rh(s) -1.18 -1.36 0.03; Rh(s) -1.16 1.50 0.00; Rh(s) -3.85 -1.30 0.11; Rh(s) -3.83 1.44 0.12"}}, "notes": ["Whatever has over nine atoms other than H is in a wider cell than the rest. Each energy is taken against its own cell's clean slab."], "run_times": ["a search for a fragment's poses with the learned potential PET-MAD (144 atoms): 5,538 s on 16 vCPUs (Intel Xeon).", "a search for a step's saddles with the learned potential PET-MAD (144 atoms): 1,675 s on 16 vCPUs (AMD EPYC).", "rev-vdW-DF2 search for a saddle and its ends in our DFT code, with the learned potential PET-MAD choosing the steps, 2 runs (144 atoms): 1,556 to 3,077 s each on 16 vCPUs (AMD EPYC, Intel Xeon).", "rev-vdW-DF2 relaxation of a slab in our DFT code (125 atoms): 209 s on 16 vCPUs (Intel Xeon).", "a run of our DFT code that needed more memory, 2 runs (125 to 144 atoms): 322 to 912 s each on 16 vCPUs (AMD EPYC, Intel Xeon).", "rev-vdW-DF2 single point on a slab in our DFT code, with a search for lower electronic states, 2 runs (125 to 144 atoms): 415 to 1,073 s each on 32 vCPUs (AMD EPYC, Intel Xeon).", "r²SCAN+rVV10 single point on a slab in our DFT code, with a search for lower electronic states, 2 runs (125 to 144 atoms): 525 to 561 s each on 16 vCPUs (AMD EPYC, Intel Xeon).", "optB88-vdW single point on a slab in our DFT code, with a search for lower electronic states, 2 runs (125 to 144 atoms): 151 to 228 s each on 16 vCPUs (AMD EPYC).", "RPBE single point on a slab in our DFT code, with a search for lower electronic states, 2 runs (125 to 144 atoms): 228 to 285 s each on 16 vCPUs (Intel Xeon).", "rev-vdW-DF2 single point on a slab in our DFT code, with a search for lower electronic states (125 atoms): 210 s on 16 vCPUs (Intel Xeon).", "searches for saddles and their ends with a learned potential, and not DFT (144 atoms): 26 s on one shared H100.", "rev-vdW-DF2 force constants of an adsorbate by finite differences in our DFT code, 4 runs (144 atoms): 1,438 to 3,060 s each on 16 vCPUs (AMD EPYC, Intel Xeon)."]}